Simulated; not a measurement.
{"formula": "CoSb2O4", "space_group": "P4_2/m", "property": "relaxed structure and formation energy", "method": {"name": "r²SCAN+U (U = 2.3 eV on Co)", "program": "dft", "known_error": "On oxides and halides with a U in our tests, it missed measured formation enthalpies by 0.03 eV per atom and volumes by 1% on average. Its competing phases and elements may have used any of our builds. Put on one zero, their energies agreed within 0.13 meV per atom in nine of ten, but about one magnetic run in fifty ended in another state."}, "notes": ["A learned potential took the relaxation's first steps, and DFT finished it. No distortion of lower symmetry was looked for, except any that an order of spins or orbitals brings, so the crystal may be unstable against one.", "The values with spin–orbit coupling rest on a further run, with no atom moved and the spins started along c. All the others leave it out.", "The hull is built from a list of measured and predicted phases of these elements, in the same method. Most of those were relaxed by a learned potential and then loosely by DFT, which in a few left the potential's cell as it was.", "The energies of the metals with a U, and of O₂, F₂ and Cl₂, each have a shift that is fitted to measured formation enthalpies.", "A label such as Sb1 counts that element's sites, in the structure's order.", "The formation energy is relative to Co's fitted energy, rhombohedral Sb and O₂'s fitted energy.", "Our list of phases has no other structure of this formula, so none was compared.", "In our tests on oxides, the gap in r²SCAN with a U missed measured ones by 0.5 eV on average, and was about as often too wide as too narrow.", "r²SCAN+U can choose the wrong magnetic order, or give one to a crystal that really has none.", "With a U, an order of the d orbitals can distort a crystal far more than it really does."], "caution": "Some of these results are doubtful; see the notes after them.", "values": {"formation_energy_eV_per_atom": -1.454, "energy_above_hull_meV_per_atom": 0, "band_gap_eV": 2.41, "gap_is_direct": false, "least_direct_gap_eV": 2.44, "density_g_per_cm3": 5.6, "volume_Å3_per_atom": 15.54, "magnetic_order": "antiferromagnetic", "kind_of_order_is_decided_in_this_method": true, "net_moment_μB_per_formula_unit": 0.0, "formation_energy_with_spin_orbit_eV_per_atom": -1.445, "band_gap_with_spin_orbit_eV": 2.41, "dimensions_of_bonding": 3, "is_polar": false, "nearest_neighbours_Å": {"Sb–O": 1.94, "Co–O": 2.07}, "neighbours": {"Co": "6 O (2 at 2.07, 2 at 2.09 and 2 at 2.16 Å) [CoO₆ octahedron, angles 82 to 97°]", "Sb1": "3 O (1 at 1.95 and 2 at 2.00 Å) [SbO₃ trigonal pyramid]", "Sb2": "3 O (1 at 1.94 and 2 at 2.00 Å) [SbO₃ trigonal pyramid]", "O1": "1 Sb at 1.95 Å and 2 Co at 2.07 Å", "O2": "1 Sb at 1.94 Å and 2 Co at 2.09 Å", "O3": "2 Sb at 2.00 Å and 1 Co at 2.16 Å"}, "shortest_distances_of_other_pairs_Å": {"Co–Co": 2.93, "Co–Sb": 3.44, "Sb–Sb": 3.55}, "lowest_mixture_of_other_formulas": [{"formula": "Sb2O3", "space_group": "Fd-3m", "share_of_atoms": 0.544, "formation_energy_eV_per_atom": -1.495, "structure_is_from": "the Materials Project"}, {"formula": "Co7Sb2O12", "space_group": "C2/c", "share_of_atoms": 0.429, "formation_energy_eV_per_atom": -1.435, "structure_is_from": "the Materials Project"}, {"formula": "Sb", "share_of_atoms": 0.027}], "energy_above_that_mixture_meV_per_atom": -26}, "structure": {"cell": {"a": 8.542, "c": 5.962}, "sites": [["Co", "4i", 0, 0.5, 0.246], ["Sb", "4j", 0.165, 0.1722, 0], ["Sb", "4j", 0.3348, 0.6784, 0], ["O", "4j", 0.1384, 0.3985, 0], ["O", "4j", 0.3616, 0.904, 0], ["O", "8k", 0.1771, 0.6799, 0.2483]], "relaxed_in": "r²SCAN+U (U = 2.3 eV on Co)", "before_relaxation": {"source": "a calculated one from the Materials Project", "space_group": "P4_2/mbc", "cell": {"a": 8.588, "c": 6.099}, "sites": [["Co", "4d", 0, 0.5, 0.25], ["Sb", "8h", 0.1661, 0.1758, 0], ["O", "8g", 0.1775, 0.6775, 0.25], ["O", "8h", 0.1386, 0.4035, 0]]}}, "measured": ["The measured magnetic order is antiferromagnetic, in a C-type pattern, by neutron diffraction, on a powder, at low temperature (De Laune and Greaves, Journal of Solid State Chemistry, 2012).", "The measured ordered moment of its Co atoms is 3.73 μB (quoted by Cumby, thesis, 2014).", "The measured Néel temperature is 79 K (quoted by Cumby et al., Journal of Materials Chemistry C, 2016).", "A real order can be non-collinear, or repeat over a longer distance than any of the few arrangements that are calculated.", "An ordered moment that is measured by neutrons includes the orbital part, and in an antiferromagnet is lowered by zero-point fluctuations of the spins, while a calculated one is the spin within a sphere."], "notes_on_the_results": {"notes": ["The crystal's structure is within 0.1 Å of space group P4_2/mbc.", "The crystal's relaxation began in space group P4_2/mbc with 28 atoms in the primitive cell, and didn't keep that symmetry.", "Through its 6 O, Co shares edges with 2 Co, and corners with 8 Sb. Through its 3 O, each Sb shares corners with 4 Co and 2 Sb (Sb–O–Sb 125°).", "Occupations of the d shells' natural orbitals, out of 1 for each spin, with U = 2.3 eV on Co: Co, majority 1.00 × 3, 0.99 × 2 and minority 0.99 × 2, 0.13, 0.10, 0.04.", "The electrons with a U may settle in several states, and this is the lowest that a search found in this cell. The orbitals with a U have less symmetry than the starting structure, and the atoms were free to follow.", "The band gap is indirect, from a point near k = (0.08, 0.42, 0.5) to Γ. The least direct gap lies at Γ. Here k is in the reciprocal axes of the conventional cell."]}, "run_times": {"relaxation_and_ground_state": ["The learned potential PET-OMat, first guess at the structure, which DFT may not use (28 atoms): 12 s on 4 vCPUs (Intel Xeon).", "r²SCAN+U single point, 2 runs (28 atoms, 24 k-points, spin-polarised): 37 to 53 s each on 4 vCPUs (AMD EPYC).", "r²SCAN+U search for the lowest filling of the orbitals, 3 runs (28 atoms, 8 k-points, spin-polarised, light settings): 43 s to 10 min each on 4 vCPUs (AMD EPYC), summing to 14 min.", "r²SCAN+U single point, 14 runs (28 atoms): from 12 s (24 k-points, light settings) to 44 s (24 k-points, spin-polarised) on 4 vCPUs (AMD EPYC), summing to 7.2 min.", "r²SCAN+U single point, 6 runs (spin-polarised, light settings): from 11 s (28 atoms, 24 k-points) to 33 s (56 atoms, 16 k-points) on 16 vCPUs (AMD EPYC), summing to 1.9 min.", "r²SCAN+U relaxation, 5 runs (28 atoms, spin-polarised): from 16 s (24 k-points, 2 steps) to 34 s (90 k-points, 2 steps) on 16 vCPUs (AMD EPYC), summing to 2.1 min.", "r²SCAN+U single point with band energies, 3 runs (28 atoms, spin-polarised): from 24 s (16 k-points, bands at 17 k-points) to 40 s (90 k-points, bands at 48 k-points) on 16 vCPUs (AMD EPYC), summing to 1.7 min.", "r²SCAN+U+SOC single point with band energies (28 atoms, 16 k-points, bands at 17 k-points): 3.8 min on 16 vCPUs (AMD EPYC).", "Together these used 4.0 vCPU-hours."]}}